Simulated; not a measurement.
{"formula": "La2Zr2O7", "space_group": "Fd-3m", "property": "point defect", "of": {"defect": "interstitial Zr"}, "method": {"name": "r²SCAN supercell at one k-point, searched from several starting structures in PBEsol, relaxed in VASP, given its energies by single points in our DFT code, corrected for its size, and set against HSE06's band edges", "program": "VASP 6.6.1 for the supercells' structures, with our DFT code for their energies, our DFT code for the band edges and the permittivity, and pydefect 0.10.1 for the correction", "known_error": "This sort of defect wasn't checked systematically, but donors' levels deeper than 0.1 eV were 0.4 eV from measured ones on average, and anion vacancies' 0.6 eV; formation energies were 0.5 eV off for Schottky and Frenkel pairs, nearly all in halides, and a like calculation of neutral oxygen vacancies was 0.8 eV off. All those tests but the oxygen vacancies' had VASP's energies for the supercells, and not our DFT code's. The cells weren't relaxed again in our DFT code, which would usually change the energies only slightly. A capture's relaxation and emission peak are more sensitive to that."}, "notes": ["Where Zr has a partly filled d or f shell, its levels are less sure, since r²SCAN misplaces such a shell.", "The remaining notes are on the crystal's structure and ground state.", "The gap in r²SCAN is typically 20 to 30% too narrow, by our tests."], "caution": "Some of these results are doubtful; see the notes after them.", "values": {"host_band_gap_eV": 5.6, "stable_charges": [4, 2, -2], "further_charges_may_be_stable": true, "transition_levels": [{"charges": "+4/+2", "above_valence_band_eV": 3.86, "below_conduction_band_eV": 1.74}, {"charges": "+2/-2", "above_valence_band_eV": 4.38, "below_conduction_band_eV": 1.22}], "formation_energy_with_fermi_level_at_valence_band_top_eV": {"+4": -12.78, "+3": -8.92, "+2": -5.06, "+1": -0.44, "0": 3.87, "-1": 8.29, "-2": 12.48}, "formation_energy_with_fermi_level_in_mid_gap_eV": -1.58, "growth_for_these_energies": {"favours_the_defect": "most", "chemical_potentials_from_elements_at_0_K_eV": {"Zr": -0.09}, "in_equilibrium_with": ["solid La₂O₃ from the Materials Project", "solid Zr₃O from the Materials Project"]}, "opposite_growth": {"chemical_potentials_from_elements_at_0_K_eV": {"Zr": -9.5}, "in_equilibrium_with": ["O₂ gas at 1000 K and 1 bar", "solid La₂O₃ from the Materials Project"], "adds_to_formation_energy_eV": 9.4}, "unpaired_electrons": {"+4": 0, "+2": 2, "-2": 0}, "capture_of_a_carrier": {"charge_before": 2, "captures": "hole", "zero_phonon_line_eV": 3.86, "relaxation_energy_eV": null, "mean_phonon_energy_meV": null, "huang_rhys_factor": null, "classical_barrier_to_nonradiative_capture_eV": null, "emission_peak_if_radiative_eV": null, "emission_width_at_300_K_eV": null}}, "structure": {"origin_choice": 2, "cell": {"a": 10.814}, "sites": [["La", "16c", 0, 0, 0], ["Zr", "16d", 0.5, 0.5, 0.5], ["O", "8a", 0.125, 0.125, 0.125], ["O", "48f", 0.4184, 0.125, 0.125]], "relaxed_in": "r²SCAN", "starting_structure": "a measured one from the Crystallography Open Database"}, "ground_state": {"method": "r²SCAN", "program": "our DFT code", "energy_above_hull_meV_per_atom": 0, "magnetic_order": "none"}, "notes_on_the_results": {"notes": ["Charges from +4 to −4 were calculated, in a supercell of 88 atoms whose images lie 10.8 Å apart. There, at one mean-value k-point, away from Γ, VASP relaxed 21 defect structures with PBEsol, and then, with r²SCAN, the best at each charge that the defect held. A relaxation stops, often at its first step in the second functional, once it is predicted to gain under 4 meV more in the first or 8 meV in the second, and that gain is counted. One that runs out of steps may have up to 50 meV left. The size correction (after Kumagai and Oba) uses a static permittivity of 30.", "Aligned by the mean electrostatic potential, HSE06's valence-band top lies 0.73 eV below r²SCAN's, and its conduction-band bottom 0.32 eV above r²SCAN's, whose gap is 4.55 eV with the supercell's settings. Unless it is said below, a deep level stays put while those edges move, so its depth changes by that edge's shift.", "The formation energies and levels are from single points in our DFT code with r²SCAN, at the same k-point, on the structures that VASP relaxed: the perfect cell's and the defect's at charges of +4, +3, +2, +1, 0, −1, −2, −3 and −4. The elements' energies are our DFT code's too, as the chemical potentials are. The structures, the spins, the orbitals that decide which states count and the relaxation that follows a capture are VASP's. So are r²SCAN's own gap and band edges above, and the energy by which the perfect crystal traps a carrier, which therefore compares only roughly with the energies here.", "The level (+4/+2) takes more than one electron at once, but there the charge +3 lies 0.00 eV higher, so near that a negative U isn't shown. The level (+2/−2) takes more than one electron at once (negative U), and there the charge +1 lies 0.23 eV higher, 0 lies 0.16 eV higher and −1 lies 0.20 eV higher.", "At a charge of +4, it has 7 O at 2.06 to 2.33 Å. At a charge of +2, with two unpaired electrons and 56% of the atoms' spin on one Zr, it has 7 O at 2.17 to 2.45 Å. At a charge of −2, it has 6 O at 2.09 to 2.16 Å. At a charge of −4, it has 6 O at 2.14 Å.", "From its element at 0 K, whatever else that would form, it costs 0.09 eV less.", "At a charge of +2 the defect can capture a hole from the valence-band top, which frees 3.86 eV. The energy that the atoms then give to phonons is too sensitive to the small forces that were left on the initial structure, so it isn't given, and nor is what follows from it. Any error in HSE06's gap passes into these energies. This capture is at the level (+3/+2), 3.86 eV above the valence-band top and 1.74 eV below the conduction-band bottom. That isn't among the levels above, since the state at a charge of +3 misses being stable by 0.00 eV where it comes nearest. In that state, with one unpaired electron and 59% of the atoms' spin on one Zr, it has 7 O at 2.11 to 2.45 Å. The hole is taken from its band's edge, though by this method it first traps itself in this crystal, by 0.59 eV, which would lower the zero-phonon line by as much.", "At a charge of −4, but for the move of the conduction-band bottom to HSE06's, electrons are bound hardly more deeply than in the perfect crystal, if at all, and may lie on the host. So that charge isn't counted. Whether a charge more negative than −2 is stable isn't known, since that turns on an energy that this method can't give.", "These numbers aren't settled, and are only for information. With the Fermi level at the valence-band top, the formation energy came out at 17.10 eV at a charge of −3 and 21.53 eV at −4. Counted from the valence-band top, the runs put the level (−2/−4) at 4.53 eV.", "O₂ is taken as no richer than at 1000 K and 1 bar, and all else is at 0 K. With the Fermi level less than 3.20 eV above the valence-band top its energy is below zero, so it would form until it had pushed the Fermi level back.", "The size correction reaches 1.6 eV, so the energy at a charge of +4 is less sure. Each charge's spin was chosen in PBEsol, at a k-point that splits degenerate levels, so a higher one may be the true one. Only its likeliest places were calculated, so a lower one may have been missed. Only the nearest neighbours are listed, so longer bonds may be left out. HSE06 often makes so wide a gap too narrow, by a few tenths of an eV or, in the widest, by over 2 eV, so levels may lie further from one edge or both than is given, and one just inside the true gap may be missed. The edges' error also passes into the formation energies of charged states, and of those with a shallow or localised carrier.", "The remaining notes are on the crystal's structure and ground state.", "Learned potentials relaxed some other structures of this formula and put them higher, and DFT didn't calculate them, so one may still be lower."]}, "run_times": {"this_property": ["Our DFT code, r²SCAN single point, 11 runs: from 5 s (22 atoms, 3×3×3 k-mesh) to 69 s (88 atoms, 1 k-point) on 4 vCPUs, summing to 8.9 min.", "Our DFT code, HSE06 single point (22 atoms, 16 k-points): 23 s on 16 vCPUs (AMD EPYC).", "Our DFT code, r²SCAN single point with band energies (22 atoms, 4×4×4 k-mesh, bands at 4 k-points): 12 s on 4 vCPUs (AMD EPYC).", "Our DFT code, r²SCAN DFPT Γ-point phonons, permittivity and Born charges with their ground state (22 atoms, 3×3×3 k-mesh, further k-points of its own for the field's response): 35 s on 16 vCPUs (AMD EPYC).", "pydefect, finite-size charge corrections, 31 runs: 2 to 4 s each on 4 vCPUs, summing to 87 s.", "Its runs, timed or not, include those on the perfect crystal, and any on an element, but not those behind its hull of competing phases."]}}